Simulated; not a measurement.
{"formula": "Sr3MgPtO6", "space_group": "R-3c", "property": "relaxed structure and formation energy", "method": {"name": "r²SCAN", "program": "dft", "known_error": "On oxides and halides in our tests, it missed measured formation enthalpies by 0.07 eV per atom and volumes by 1% on average. Its competing phases and elements may have used one too. Put on one zero, their energies agreed within 0.13 meV per atom in nine of ten, but about one magnetic run in fifty ended in another state."}, "notes": ["A learned potential took the relaxation's first steps, and DFT finished it. No distortion of lower symmetry was looked for, except any that an order of spins or orbitals brings, so the crystal may be unstable against one.", "The values with spin–orbit coupling rest on a further run, with no atom moved. All the others leave it out.", "The hull is built from a list of measured and predicted phases of these elements, in the same method. Most of those were relaxed by a learned potential and then loosely by DFT, which in a few left the potential's cell as it was.", "In our tests the cohesive energies of 22 transition metals missed by 0.4 eV per atom on average, and a compound carries its elements' errors in proportion.", "The formation energy is relative to fcc Sr (ferromagnetic in r²SCAN, unlike the real metal; the moments lower that metal by about 8 meV per Sr atom), hcp Mg, fcc Pt and O₂ molecules.", "Our list of phases has no other structure of this formula, so none was compared.", "In our tests on compounds of Rh, Ir, Pd, Pt or Au with oxygen or a halogen, the gap in r²SCAN was typically 30 to 50% narrower than HSE06's, which may itself be too wide."], "values": {"formation_energy_eV_per_atom": -2.495, "energy_above_hull_meV_per_atom": 0, "cohesive_energy_eV_per_atom": 5.21, "band_gap_eV": 3.16, "gap_is_direct": false, "least_direct_gap_eV": 3.17, "density_g_per_cm3": 6.45, "volume_Å3_per_atom": 13.54, "magnetic_order": "none", "formation_energy_with_spin_orbit_eV_per_atom": -2.501, "band_gap_with_spin_orbit_eV": 3.09, "least_direct_gap_with_spin_orbit_eV": 3.1, "dimensions_of_bonding": 3, "is_polar": false, "nearest_neighbours_Å": {"Pt–O": 2.03, "Mg–O": 2.16, "Sr–O": 2.47}, "neighbours": {"Sr": "8 O at 2.47 to 2.72 Å", "Mg": "6 O at 2.16 Å [MgO₆ trigonal prism]", "Pt": "6 O at 2.03 Å [PtO₆ octahedron, angles 84 to 96°]", "O": "1 Pt at 2.03 Å, 1 Mg at 2.16 Å and 4 Sr at 2.47 to 2.72 Å"}, "shortest_distances_of_other_pairs_Å": {"Mg–Pt": 2.78, "Sr–Pt": 3.21, "Sr–Mg": 3.52, "Sr–Sr": 3.58}, "lowest_mixture_of_other_formulas": [{"formula": "Sr4PtO6", "space_group": "R-3c", "share_of_atoms": 0.667, "formation_energy_eV_per_atom": -2.488, "structure_is_from": "the Materials Project"}, {"formula": "MgO", "space_group": "Fm-3m", "share_of_atoms": 0.182, "formation_energy_eV_per_atom": -2.973, "structure_is_from": "the Materials Project"}, {"formula": "SrPtO3", "space_group": "Cmcm", "share_of_atoms": 0.151, "formation_energy_eV_per_atom": -1.721, "structure_is_by_analogy": true}], "energy_above_that_mixture_meV_per_atom": -34}, "measured": ["Measured at an unlisted temperature: a = 9.643 Å and c = 11.111 Å (Acta Crystallographica E, 2003; COD 2201767). The relaxed volume is 0.1% smaller. In the measured cell, the relaxed fractional coordinates put every atom within 0.02 Å of its measured place.", "Measured: volume 13.56 Å³/atom (293 K, diffraction)."], "structure": {"cell": {"a": 9.637, "c": 11.114}, "sites": [["Sr", "18e", 0.3655, 0, 0.25], ["Mg", "6a", 0, 0, 0.25], ["Pt", "6b", 0, 0, 0], ["O", "36f", 0.0211, 0.1724, 0.3841]], "relaxed_in": "r²SCAN", "before_relaxation": {"source": "a measured one from the Crystallography Open Database", "space_group": "R-3c", "cell": {"a": 9.643, "c": 11.111}, "sites": [["Sr", "18e", 0.3654, 0, 0.25], ["Mg", "6a", 0, 0, 0.25], ["Pt", "6b", 0, 0, 0], ["O", "36f", 0.0221, 0.1736, 0.3849]]}}, "notes_on_the_results": {"notes": ["Through its 8 O, Sr shares faces with 4 Sr and 2 Pt, edges with 4 Sr and 3 Mg, and corners with 4 Sr, 2 Mg and 2 Pt. Through its 6 O, Mg shares faces with 2 Pt, edges with 9 Sr, and corners with 6 Sr. Through its 6 O, Pt shares faces with 6 Sr and 2 Mg, and corners with 6 Sr.", "The relaxed crystal is itself among the listed phases, one from the Materials Project, and the Materials Project or the COD lists a sample in its space group.", "No moments survive from a start with parallel spins.", "The band gap is indirect, from Γ to a point near k = (0.46, 0, 0.25). The least direct gap lies at Γ. Here k is in the reciprocal axes of the conventional cell."]}, "run_times": {"relaxation_and_ground_state": ["The learned potential PET-MAD, first guess at the structure, which DFT may not use (22 atoms): 10 s on 4 vCPUs (Intel Xeon).", "r²SCAN single point (22 atoms, 32 k-points, spin-polarised): 20 s on 16 vCPUs (Intel Xeon).", "r²SCAN single point, 2 runs (22 atoms): 9 s (3×3×3 k-mesh) and 30 s (128 k-points) on 4 vCPUs.", "r²SCAN relaxation (22 atoms, 32 k-points, 5 steps): 14 s on 4 vCPUs (Intel Xeon 6975P-C).", "r²SCAN single point with band energies, 3 runs (22 atoms, 32 k-points): from 11 s (bands at 12 k-points) to 14 s (bands at 43 k-points) on 4 vCPUs (Intel Xeon 6975P-C), summing to 38 s.", "r²SCAN+SOC single point with band energies (22 atoms, 3×3×3 k-mesh, bands at 10 k-points): 50 s on 4 vCPUs (Intel Xeon Platinum 8488C).", "Together these used 15 vCPU-minutes."]}}